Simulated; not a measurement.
{"formula": "Ca2IrPtZn", "space_group": "Imm2", "property": "electric field gradients and quadrupole couplings", "method": {"name": "r²SCAN", "program": "dft", "known_error": "These runs use's own PAW data, which differ from the ground state's."}, "notes": ["The gradients are for atoms at rest. Vzz is the tensor's principal value of largest size. A coupling is the size of eQVzz/h, for the isotope's tabulated quadrupole moment Q (Stone, IAEA, INDC(NDS)-0833, 2021).", "Spin–orbit coupling is left out, which can move the gradients at and beside Ir and Pt. In our tests it moved some heavy elements' by next to nothing, and Bi's in Bi₂Se₃ by over half.", "We haven't compared a gradient at Pt with measurement, so the known error doesn't cover it."], "caution": "Some of these results are doubtful; see the notes after them.", "structure": {"cell": {"a": 4.144, "b": 8.683, "c": 5.691}, "sites": [["Ca", "4d", 0, 0.2976, 0], ["Ir", "2a", 0, 0, 0.2679], ["Pt", "2a", 0, 0, 0.7307], ["Zn", "2b", 0, 0.5, 0.5135]], "relaxed_in": "r²SCAN", "starting_structure": "a calculated one from the Open Quantum Materials Database"}, "values": {"sites": {"Ca": {"Vzz_1e21_V_per_m2": -3.38, "asymmetry": 0.73, "isotope": "43Ca", "quadrupole_coupling_size_MHz": 3.34, "highest_NQR_line_MHz": 0.675}, "Ir": {"Vzz_1e21_V_per_m2": -31.9, "asymmetry": 0.48, "Vzz_axis": "along c (towards a neighbouring Pt)", "isotope": "191Ir", "quadrupole_coupling_size_MHz": 629, "highest_NQR_line_MHz": 326}, "Pt": {"Vzz_1e21_V_per_m2": -40.2, "asymmetry": 0.46}, "Zn": {"Vzz_1e21_V_per_m2": 10.1, "asymmetry": 0.59, "isotope": "67Zn", "quadrupole_coupling_size_MHz": 29.7, "highest_NQR_line_MHz": 8.41}}}, "ground_state": {"method": "r²SCAN", "program": "dft", "energy_above_hull_meV_per_atom": 17, "magnetic_order": "none"}, "notes_on_the_results": {"notes": ["By Löwdin's projections in the DFT code, Ir's d orbitals hold 8.41 electrons, and dxy + dx²−y² − (dxz + dyz)/2 − dz² is +0.20, with z along the axis of Vzz. These counts move charge from anions to cations, so they compare only between sites with like neighbours, and to about 0.03 electron. A positive imbalance makes Vzz more positive, but uneven p orbitals, which aren't counted, often outweigh it.", "The gradient at Pt is what is left of large parts that cancel.", "The gradient at Ir is less sure than the known error says.", "At Ca, Pt and Zn, a coarser mesh of k-points may change the gradient by up to a quarter, or by 0.04 × 10²¹ V/m² where it is small."]}, "run_times": {"this_property": ["r²SCAN single point with electric field gradients (5 atoms, 4,000 k-points): 61 s on 4 vCPUs (Intel Xeon).", "r²SCAN single point with electric field gradients on a coarser k-mesh as a check (5 atoms, 1,944 k-points): 30 s on 4 vCPUs (Intel Xeon).", "r²SCAN single point (5 atoms, 864 k-points): 36 s on 4 vCPUs (AMD EPYC).", "Together these used 8.5 vCPU-minutes."]}}